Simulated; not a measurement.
{"step": "NH3* → NH2* + H*", "covered_by": "PF3*, 3 in the cell, or 3.0 a nm²", "face": "Rh(111)", "about": "Part of a network of reactions for the thermal atomic layer deposition of Rh on itself. The slab was cut from the crystal at rev-vdW-DF2's lattice (a = 3.811 Å), and is 6.6 Å thick, with its lowest 50% of atoms held. In rev-vdW-DF2's tests of this slab with Cl, CO and an adatom, a finer k-mesh than the energies' moved an energy of adsorption by up to 0.01 eV (0.6%), a wider cell (where the site was the same) by 0.04 eV (2.1%), and more held layers by 0.06 eV (3.0%), where the percentages are of those energies' mean size. The clean slab has no moment in rev-vdW-DF2, but r²SCAN+rVV10 has a magnetic state that is 3 meV an atom lower, which isn't used.", "method": "Plane-wave PAW DFT in our DFT code. rev-vdW-DF2 made the structures and vibrations, from starts that learned potentials proposed, and r²SCAN+rVV10, optB88-vdW and RPBE are single points on those structures. optB88-vdW is close kin to rev-vdW-DF2, so their agreement shows little. RPBE has no dispersion, so it binds large fragments too weakly, to the slab and to each other. A star marks what is adsorbed. Energies are electronic, with no zero-point energy unless they say so. PET-MAD ran with D3 dispersion. The slab is Rh64, with its lowest 32 atoms held, in a cell of 1.01 nm² by 22.5 Å, with a dipole correction. Its k-mesh is 2×2 shifted for structures and 3×3 shifted for energies, which are extrapolated from a Gaussian smearing of 0.2 eV. Each energy had a search for lower electronic states. rev-vdW-DF2's also tested for a magnet, and the other methods have spin only where it found one. In a bond or a structure the slab's atoms are marked (s) and the layer's (l), and z is from the slab's highest atom under the layer alone. Atoms count as bonded within 1.22 times the sum of their covalent radii plus 0.1 Å, and hollows of different stacking aren't told apart. Wavenumbers are with the slab held still, so by the reduced mass the stretch of a bond to one of its atoms is too low, by up to about half where that atom is much the lighter. The layer is held still too, so the stretch of a heavy atom's bond to one of its light atoms can be several times too low. The layer's copies are spectators, and whatever the equation names is added to them. Every structure has that same count, which stay whole on the slab but are arranged anew, and its energy is taken against the layer alone, as its own search arranged it, which needn't be the lowest way. What is added can squeeze the spectators into the rest of a small cell, which can cost more than on a wide face at this coverage. Only a metal atom that is added, bare or in a complex, may bond to spectators, and not if one of its ligands is their like. Any other bond to one counts as another species, and so as another step. Whether such a layer would form, or last at a process's temperature, isn't tested here. Each reactant and product is at its lowest found, in a cell of its own with the whole layer.", "the_layer_alone_in_rev-vdW-DF2": {"copies_by_their_bonds": {"P to 1 Rh": 3}}, "search": "The learned potential PET-MAD began 18 scans and 40 guesses with the bonds half made, tried tops in 112 further arrangements of the spectators, and refined the lowest. DFT tried 3 of its lowest paths, and a lower one may exist. Moves between sites, of the spectators too, are taken to be faster than the step.", "known_errors": ["Against 15 barriers of small molecules on Ru, Rh, Ir and NiAl, derived from measurements (three are those of functionals that match molecular beams, one of them RPBE), the mean absolute error was 0.41 eV (46% of the mean size) in rev-vdW-DF2, 0.50 (55%) in r²SCAN+rVV10, 0.35 (39%) in optB88-vdW and 0.16 (18%) in RPBE. On average rev-vdW-DF2 put the 7 from the gas 0.56 eV (77%) too low, the 5 splittings on the surface 0.29 eV (31%) too low and the 3 recombinations 0.28 eV (22%) too high. In rev-vdW-DF2, 29 differences between them of over 0.2 eV (0.87 on average) were 58% off, and 86% had the right sign. So rev-vdW-DF2 missed our pass mark (0.2 eV and 25%, with differences under 50% off and 85% right in sign). RPBE met it. Trends between faces are barely tested. No measured case had a halogen, a precursor or a large ligand, or was on Mo or a silicide.", "That check is of clean faces. Among spectators only two values were checked, water's binding among O on Ru and CO's barrier to burning among O on Rh (with 0.44 of a layer, against the measured 0.5), and the mean absolute error was 0.18 eV (20% of the mean size) in rev-vdW-DF2, 0.33 (37%) in r²SCAN+rVV10, 0.18 (21%) in optB88-vdW and 0.27 (30%) in RPBE. These are too few for a pass.", "A lower arrangement may exist. A fragment that is no step's reactant has seldom had such a start.", "Of 161 random states and tops on covered faces, a search twice as long from another seed found one lower by over 0.1 eV for 29 (18%), by 1.12 eV at most, and only a higher one for 25. It found one for 1 of the 2 that had none.", "In 14 random cases with no spin in the narrower cells, VASP's r²SCAN+rVV10 gave the saddles' heights over their two ends within 0.008 eV of this program's on average (1.0% of their mean size), and 0.04 eV at worst."], "outcome": "The top is a saddle that was converged on DFT's forces, with a negative curvature along its mode. DFT relaxations from its two sides gave the structures before and after it. Those could stop at 0.05 eV/Å, so either may be a shelf and no true minimum.", "top_above_the_reactants_eV": {"covered": {"rev-vdW-DF2": 1.41, "r²SCAN+rVV10": 1.43, "optB88-vdW": 1.46, "RPBE": 1.55, "range": "0.14 eV, 10% of their mean size (0.05 eV without RPBE)"}, "clean": {"rev-vdW-DF2": 1.37, "r²SCAN+rVV10": 1.38, "optB88-vdW": 1.42, "RPBE": 1.52}}, "top_above_the_free_molecule_eV": {"covered": {"rev-vdW-DF2": 0.14, "r²SCAN+rVV10": 0.04, "optB88-vdW": 0.18, "RPBE": 0.88, "range": "0.84 eV, 271% of their mean size (0.14 eV without RPBE)", "signs": "agree"}, "clean": {"rev-vdW-DF2": 0.23, "r²SCAN+rVV10": 0.12, "optB88-vdW": 0.29, "RPBE": 0.93}}, "top_above_the_products_eV": {"covered": {"rev-vdW-DF2": 1.19, "r²SCAN+rVV10": 1.3, "optB88-vdW": 1.18, "RPBE": 1.15, "range": "0.15 eV, 12% of their mean size (0.12 eV without RPBE)"}, "clean": {"rev-vdW-DF2": 1.23, "r²SCAN+rVV10": 1.33, "optB88-vdW": 1.24, "RPBE": 1.22}}, "reaction_energy_eV": {"covered": {"rev-vdW-DF2": 0.22, "r²SCAN+rVV10": 0.13, "optB88-vdW": 0.28, "RPBE": 0.39, "range": "0.26 eV, 102% of their mean size (0.15 eV without RPBE)", "signs": "agree"}, "clean": {"rev-vdW-DF2": 0.13, "r²SCAN+rVV10": 0.05, "optB88-vdW": 0.19, "RPBE": 0.29}}, "rise_of_the_top_from_the_clean_face_eV": {"rev-vdW-DF2": -0.09, "r²SCAN+rVV10": -0.08, "optB88-vdW": -0.12, "RPBE": -0.05, "range": "0.07 eV, of values near zero (0.04 eV without RPBE)", "signs": "agree"}, "rates": {"about": "By transition-state theory, at kT/h over the highest in free energy of the top and the two sides, with no tunnelling, diffusion or count of equivalent paths. Where two fragments meet, a constant is per site, and is to be multiplied by both coverages. The adsorbate's atoms vibrate harmonically on a rigid slab, with imaginary modes and those under 50 cm⁻¹ raised to that, which understates the entropy of what is loosely bound. They leave out the layer's own vibrations and the entropy of its arrangements.", "°C": [200, 300, 400], "forward": {"rev-vdW-DF2_zero_point_change_to_the_top_eV": -0.18, "rev-vdW-DF2_prefactor_over_the_top_at_300_°C_per_s": "1.5e+12", "log10_rate_constant_per_s": {"rev-vdW-DF2": [-1.0, 1.3, 3.0], "r²SCAN+rVV10": [-1.2, 1.2, 2.8], "optB88-vdW": [-1.5, 0.9, 2.6], "RPBE": [-2.4, 0.1, 2.0], "range": [1.4, 1.2, 1.0], "range_without_RPBE": [0.5, 0.4, 0.4]}}, "backward": {"rev-vdW-DF2_zero_point_change_to_the_top_eV": -0.02, "rev-vdW-DF2_prefactor_over_the_top_at_300_°C_per_s": "1.8e+13", "log10_rate_constant_per_s": {"rev-vdW-DF2": [0.7, 2.9, 4.5], "r²SCAN+rVV10": [-0.5, 2.0, 3.7], "optB88-vdW": [0.8, 3.0, 4.6], "RPBE": [1.1, 3.3, 4.8], "range": [1.6, 1.3, 1.1], "range_without_RPBE": [1.3, 1.0, 0.9]}}, "from_the_gas": {"about": "Of an ideal gas that is trapped at every collision, and then either leaves or takes this step, on 15 sites a nm². It assumes a free way to where the path begins, which may be a ready hole in the layer, so the real chance may be orders of magnitude lower.", "collisions_per_site_and_s_at_10_Pa": [20000.0, 18000.0, 16000.0], "log10_chance_per_collision_if_the_way_in_is_free": {"rev-vdW-DF2": [-4.1, -3.9, -3.7], "r²SCAN+rVV10": [-3.0, -3.0, -3.0], "optB88-vdW": [-4.5, -4.2, -4.0], "RPBE": [-12.0, -10.4, -9.2], "range": [9.0, 7.4, 6.2], "range_without_RPBE": [1.5, 1.2, 1.0]}}}, "in_rev-vdW-DF2": {"apart": {"NH3*": "N to 1 Rh", "H*": "H to 3 Rh", "NH2*": "N to 2 Rh"}, "along_the_path": {"before": {"eV_against_the_top_on_the_structures_mesh": -1.29, "parting_N1–H2_Å": 1.02, "bonded": "N to 1 Rh"}, "top": {"eV_against_the_top_on_the_structures_mesh": 0.0, "parting_N1–H2_Å": 1.44, "bonded": "N to 2 Rh; H to 1 Rh"}, "after": {"eV_against_the_top_on_the_structures_mesh": -1.1, "parting_N1–H2_Å": 2.84, "bonded": "N to 2 Rh; H to 2 Rh"}}, "at_the_top": {"bonds_to_the_slab_Å": {"N1–Rh(s)": [2.13, 2.18], "H2–Rh(s)": [1.65]}, "own_bonds_Å": {"N1–H3": 1.03, "N1–H4": 1.03}, "bader_charge_e": 0.02, "bader_charges_e": {"N1": -0.94, "H2": 0.15, "H3": 0.4, "H4": 0.4}, "work_function_eV": {"the_layer_alone": 5.61, "with_it": 5.17}, "wavenumbers_cm-1": "1141i 171 234 286 445 623 928 980 1483 1763 3305 3400", "to_the_nearest_spectators_Å": ["H3–F(l) 2.64", "H4–F(l) 2.68", "N1–P(l) 4.06"], "structure_Å": "N1 0.00 0.00 1.64; H2 0.71 -1.25 1.63; H3 0.66 0.52 2.22; H4 -0.79 -0.31 2.21; Rh(s) 0.65 -1.18 -0.02; Rh(s) -0.68 1.13 -0.10; F(l) 2.49 2.31 2.88; F(l) -3.27 -1.08 2.88; P(l) -2.00 3.49 2.13"}}, "doubts": ["The barrier to getting through the layer from the gas has no estimate here, and may be what limits this step."], "run_times": ["a search for a fragment's layers with the learned potential PET-MAD (96 atoms): 1,648 s on 16 vCPUs (AMD EPYC).", "anneals by molecular dynamics, and relaxations with a learned potential, and not DFT (76 atoms): 96 s on one shared H100.", "relaxations with a learned potential, and not DFT (76 atoms): 1 s on one shared H100.", "rev-vdW-DF2 relaxation of a slab in our DFT code, 4 runs (76 atoms): 60 to 144 s each on 16 vCPUs (AMD EPYC).", "rev-vdW-DF2 single point on a slab in our DFT code, with a search for lower electronic states, 3 runs (76 to 80 atoms): 48 to 297 s each on 16 vCPUs (AMD EPYC, Intel Xeon).", "a search for a fragment's poses with the learned potential PET-MAD (68 atoms): 59 s on 16 vCPUs (AMD EPYC).", "a search for a step's saddles with the learned potential PET-MAD, 2 runs (68 to 80 atoms): 921 to 1,525 s each on 16 vCPUs (AMD EPYC).", "a search for a fragment's poses among spectators with the learned potential PET-MAD (80 atoms): 362 s on 16 vCPUs (Intel Xeon).", "rev-vdW-DF2 search for a saddle and its ends in our DFT code, with the learned potential PET-MAD choosing the steps (80 atoms): 1,205 s on 16 vCPUs (AMD EPYC).", "r²SCAN+rVV10 single point on a slab in our DFT code, with a search for lower electronic states, 2 runs (76 to 80 atoms): 117 to 155 s each on 16 vCPUs (AMD EPYC).", "optB88-vdW single point on a slab in our DFT code, with a search for lower electronic states, 2 runs (76 to 80 atoms): 39 to 81 s each on 16 vCPUs (AMD EPYC, Intel Xeon).", "RPBE single point on a slab in our DFT code, with a search for lower electronic states, 2 runs (76 to 80 atoms): 34 to 44 s each on 16 vCPUs (AMD EPYC).", "rev-vdW-DF2 force constants of an adsorbate by finite differences in our DFT code (80 atoms): 637 s on 16 vCPUs (Intel Xeon)."]}